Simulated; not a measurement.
{"formula": "Rh6IrPd", "space_group": "C2/m", "property": "electric field gradients and quadrupole couplings", "method": {"name": "r²SCAN", "program": "our DFT code", "known_error": "These runs use's own PAW data, which differ from the ground state's."}, "notes": ["The gradients are for atoms at rest. Vzz is the tensor's principal value of largest size. A coupling is the size of eQVzz/h, for the isotope's tabulated quadrupole moment Q (Stone, IAEA, INDC(NDS)-0833, 2021). A site's number counts its element's sites in the structure's order.", "Spin–orbit coupling is left out, which can move the gradients at and beside Ir. In our tests it moved some heavy elements' by next to nothing, and Bi's in Bi₂Se₃ by over half."], "caution": "Some of these results are doubtful; see the notes after them.", "values": {"sites": {"Rh1": {"Vzz_1e21_V_per_m2": -0.69, "asymmetry": 0.17}, "Rh2": {"Vzz_1e21_V_per_m2": -0.6, "asymmetry": 0.02}, "Rh3": {"Vzz_1e21_V_per_m2": -0.29, "asymmetry": 0.62}, "Ir": {"Vzz_1e21_V_per_m2": -1.67, "asymmetry": 0.29, "Vzz_axis": "at 48° to its shortest bond (to Rh)", "isotope": "191Ir", "quadrupole_coupling_size_MHz": 32.9, "highest_NQR_line_MHz": 16.7}, "Pd": {"Vzz_1e21_V_per_m2": 0.67, "asymmetry": 0.54, "isotope": "105Pd", "quadrupole_coupling_size_MHz": 10.8, "highest_NQR_line_MHz": 3.07}}}, "structure": {"cell": {"a": 8.537, "b": 3.812, "c": 7.65, "beta": 116.59}, "sites": [["Rh", "4i", 0.2496, 0, 0.373], ["Rh", "4i", 0.2506, 0, 0.8775], ["Rh", "4i", 0.498, 0, 0.7552], ["Ir", "2a", 0, 0, 0], ["Pd", "2c", 0, 0, 0.5]], "relaxed_in": "r²SCAN", "starting_structure": "a calculated one from the Alexandria database"}, "ground_state": {"method": "r²SCAN", "program": "our DFT code", "energy_above_hull_meV_per_atom": 32, "magnetic_order": "none"}, "notes_on_the_results": {"notes": ["At Ir, a coarser mesh of k-points changes the gradient by 5%.", "By Löwdin's projections in our DFT code, Ir's d orbitals hold 7.79 electrons, and dxy + dx²−y² − (dxz + dyz)/2 − dz² is −0.01, with z along the axis of Vzz. These counts move charge from anions to cations, so they compare only between sites with like neighbours, and to about 0.03 electron. A positive imbalance makes Vzz more positive, but uneven p orbitals, which aren't counted, often outweigh it.", "The gradient at Pd is what is left of large parts that cancel. In our repeats of gradients over 0.3 × 10²¹ V/m² that passed our other checks, our DFT code's and VASP's sizes differed by over a quarter at 3 of 36 sites of Pd.", "The gradient at Ir is less sure than the known error says.", "At Rh1, Rh2, Rh3 and Pd, a coarser mesh of k-points may change the gradient by up to a quarter, or by 0.04 × 10²¹ V/m² where it is small."]}, "run_times": {"this_property": ["Our DFT code, r²SCAN single point with electric field gradients (8 atoms, 3,872 k-points): 3.4 min on 16 vCPUs (Intel Xeon).", "Our DFT code, r²SCAN single point with electric field gradients on a coarser k-mesh as a check (8 atoms, 1,944 k-points): 3.6 min on 4 vCPUs (Intel Xeon).", "Our DFT code, r²SCAN single point (8 atoms, 882 k-points): 21 s on 16 vCPUs (Intel Xeon).", "Together these used 74 vCPU-minutes."]}}